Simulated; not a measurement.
{"formula": "Ca2BiF", "space_group": "P2_1/c", "property": "point defect", "of": {"defect": "La on Ca's site", "site": ["Ca", "4e", 0.3574, 0.5064, 0.2185]}, "method": {"name": "HSE06 supercell at one k-point, with the atoms held where r²SCAN+rVV10 left them after a search in PBEsol, and corrected for its size", "program": "VASP 6.6.1, with our DFT code for the band gap and the permittivities, and pydefect 0.10.1 for the correction"}, "notes": ["Charges from +1 to −3 were calculated, in a supercell of 48 atoms whose images lie 9.7 Å apart. There, at one mean-value k-point, away from Γ, VASP relaxed 17 defect structures with PBEsol, and then, with r²SCAN+rVV10, the best at each charge that the defect held. A relaxation stops, often at its first step in the second functional, once it is predicted to gain under 4 meV more in the first or 8 meV in the second, and that gain is counted. One that runs out of steps may have up to 50 meV left. The size correction (after Kumagai and Oba) uses a static permittivity of 13 to 29 by axis. Of two sites it is on the one that is lowest at a charge of +1, by 0.61 eV in PBEsol. Its other charges were started only there, and on another site its levels may differ.", "Where La has a partly filled d or f shell, its levels are less sure, since its structures and spins come from semilocal functionals, and a hybrid too can misplace such a shell.", "Only the nearest neighbours are listed, so longer bonds may be left out.", "The remaining notes are on the crystal's structure and ground state.", "Without spin–orbit coupling, the gap in r²SCAN+rVV10 of a compound of Pb, Bi or Po can be far wider than the real one, as it is in PbTe and Bi₂Te₃.", "With spin–orbit coupling a gap in r²SCAN+rVV10 is usually too narrow, so it needn't be nearer the real one than the gap without."], "caution": "Some of these results are doubtful; see the notes after them.", "values": {"host_band_gap_eV": 1.56, "stable_charges": null, "transition_levels": [{"charges": "+1/0", "above_valence_band_eV": null, "below_conduction_band_eV": null}]}, "structure": {"cell": {"a": 9.001, "b": 6.67, "c": 7.064, "beta": 101.91}, "sites": [["Ca", "4e", 0.0428, 0.2398, 0.3807], ["Ca", "4e", 0.3574, 0.5064, 0.2185], ["Bi", "4e", 0.2821, 0.5113, 0.688], ["F", "4e", 0.0993, 0.0449, 0.6561]], "relaxed_in": "r²SCAN+rVV10", "starting_structure": "a calculated one from the Alexandria database"}, "ground_state": {"method": "r²SCAN+rVV10", "program": "our DFT code", "energy_above_hull_meV_per_atom": 18, "magnetic_order": "none"}, "notes_on_the_results": {"notes": ["VASP then ran HSE06 on four of the defect's structures and on the perfect cell, with the atoms held. Those are the states that were stable in r²SCAN or might become so, with any other spin that lay lowest in PBEsol but that neither of the two could hold, and the hybrid hasn't tested any other charge. The valence-band top is the perfect cell's highest level, moved by r²SCAN's step from its k-point to the true top, and the gap of 1.6 eV is HSE06's by our DFT code. These values leave out spin–orbit coupling, which narrows the ground state's gap by 0.42 eV.", "The study in r²SCAN has these doubts. At a charge of 0 the electron settles on La, whose empty 4f levels r²SCAN puts too low, so that charge's energy and levels aren't settled. The hybrid ran only on its structures, so a level beside a charge of 0 isn't settled here either.", "As the Fermi level rises through the gap, the defect's charge seems to go from +1 to 0. (+1/0) is shallow: no deeper state of its electron was found, and a hydrogen-like model with a calculated band mass of 0.52 free-electron masses binds it by roughly 0.022 eV. No negative state was found to be stable in the gap (though the crossing (+1/−1) lies only 0.10 eV inside the conduction band).", "Counting from the valence-band top, the study from r²SCAN+rVV10's energies, in the same gap, has (+1/0) at 1.44 eV. Not all of that study's levels are settled.", "At a charge of +1, it has 1 F at 2.45 Å and 3 Bi at 3.17 to 3.48 Å, where Ca had 1 F at 2.30 Å and 3 Bi at 3.18 to 3.52 Å."], "on_the_method": {"known_error": "Twenty donors' levels were 0.13 eV from measured ones on average, but the eight deeper than 0.1 eV were 0.3 off and the worst 1.2."}}, "run_times": {"this_property": ["Our DFT code, r²SCAN single point (16 atoms, 24 k-points): 14 s on 4 vCPUs (AMD EPYC).", "Our DFT code, r²SCAN single point (16 atoms, 90 k-points): 11 s on 16 vCPUs (AMD EPYC).", "Our DFT code, r²SCAN single point with band energies (16 atoms, 24 k-points, bands at 74 k-points): 17 s on 16 vCPUs (AMD EPYC).", "Our DFT code, r²SCAN single point with band energies, 3 runs (16 atoms): from 17 s (24 k-points, bands at 10 k-points) to 24 s (24 k-points, bands at 22 k-points) on 4 vCPUs (AMD EPYC), summing to 62 s.", "Our DFT code, HSE06 single point with band energies (16 atoms, 40 k-points, bands at 2 k-points): 2.1 min on 32 vCPUs (AMD EPYC).", "Our DFT code, r²SCAN DFPT Γ-point phonons, permittivity and Born charges with their ground state (16 atoms, 36 k-points, 100-point k-mesh for the density and further k-points of its own for the field's response): 2.0 min on 16 vCPUs (AMD EPYC).", "pydefect, finite-size charge corrections, 26 runs: 2 to 3 s each on 4 vCPUs (AMD EPYC), summing to 59 s.", "Its runs, timed or not, include those on the perfect crystal, and the semilocal search for the defect's structures."]}}